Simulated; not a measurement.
{"formula": "YWO4", "space_group": "C2", "property": "electric field gradients and quadrupole couplings", "method": {"name": "r²SCAN+U (U = 3 eV on W)", "program": "dft", "known_error": "In our tests on 74 crystals, none a known magnet or with a U, 83 quadrupole couplings lay typically 10% from the measured ones, but small ones can be far off, and in four salts with nearly degenerate d orbitals Fe's Mössbauer splittings were mostly 1.6 to 3 times too large."}, "notes": ["The gradients are for atoms at rest. Vzz is the tensor's principal value of largest size. A coupling is the size of eQVzz/h, for the isotope's tabulated quadrupole moment Q (Stone, IAEA, INDC(NDS)-0833, 2021). A site's number counts its element's sites in the structure's order.", "Spin–orbit coupling is left out, which can move the gradients at and beside W. In our tests it moved some heavy elements' by next to nothing, and Bi's in Bi₂Se₃ by over half.", "We haven't compared a gradient at W1 and W2 with measurement, so the known error doesn't cover it.", "The gradients are those of the magnetic state, whose order, uneven filling of the orbitals or slight distortion can give a site a gradient or an asymmetry that the structure's symmetry forbids. Where it makes a site's atoms differ, the largest is given. An NQR line leaves out the hyperfine field of that order, which would split it.", "The remaining notes are on the crystal's structure and ground state.", "The gap in r²SCAN+U may be too narrow, but a U on Mo or W can also open a gap in a crystal that is really a metal.", "The magnetic orders were compared without spin–orbit coupling, which is strong on W, and can change which is lowest.", "r²SCAN+U can choose the wrong magnetic order, or give one to a crystal that really has none."], "caution": "Some of these results are doubtful; see the notes after them.", "structure": {"cell": {"a": 6.908, "b": 10.954, "c": 5.079, "beta": 130.28}, "sites": [["Y", "2a", 0, 0, 0], ["Y", "2b", 0, 0.2693, 0.5], ["W", "2a", 0, 0.5343, 0], ["W", "2b", 0, 0.7272, 0.5], ["O", "4c", 0.147, 0.8394, 0.417], ["O", "4c", 0.1556, 0.4195, 0.8922], ["O", "4c", 0.235, 0.6654, 0.9513], ["O", "4c", 0.2421, 0.6066, 0.4748]], "relaxed_in": "r²SCAN+U (U = 3 eV on W)", "starting_structure": "a calculated one from the Alexandria database"}, "values": {"sites": {"Y1": {"Vzz_1e21_V_per_m2": -8.82, "asymmetry": 0.27}, "Y2": {"Vzz_1e21_V_per_m2": -4.18, "asymmetry": 0.87}, "W1": {"Vzz_1e21_V_per_m2": -29.5, "asymmetry": 0.23}, "W2": {"Vzz_1e21_V_per_m2": -30.2, "asymmetry": 0.08}, "O1": {"Vzz_1e21_V_per_m2": -2.01, "asymmetry": 0.59, "Vzz_axis": "at 83° to its shortest bond (to W)", "isotope": "17O", "quadrupole_coupling_size_MHz": 1.24, "highest_NQR_line_MHz": 0.352}, "O2": {"Vzz_1e21_V_per_m2": 4.51, "asymmetry": 0.62, "Vzz_axis": "towards a neighbouring W", "isotope": "17O", "quadrupole_coupling_size_MHz": 2.79, "highest_NQR_line_MHz": 0.786}, "O3": {"Vzz_1e21_V_per_m2": -4.17, "asymmetry": 0.65, "Vzz_axis": "at 84° to its shortest bond (to W)", "isotope": "17O", "quadrupole_coupling_size_MHz": 2.58, "highest_NQR_line_MHz": 0.724}, "O4": {"Vzz_1e21_V_per_m2": -3.33, "asymmetry": 0.85, "Vzz_axis": "at 88° to its shortest bond (to W)", "isotope": "17O", "quadrupole_coupling_size_MHz": 2.06, "highest_NQR_line_MHz": 0.558}}}, "ground_state": {"method": "r²SCAN+U", "program": "dft", "energy_above_hull_meV_per_atom": 46, "magnetic_order": "antiferromagnetic"}, "notes_on_the_results": {"notes": ["By Löwdin's projections, O2's p orbital along the axis of Vzz holds 1.58 electrons, and the two across it 1.71 each on average; O3's p orbital along the axis of Vzz holds 1.72 electrons, and the two across it 1.62 each on average; O4's p orbital along the axis of Vzz holds 1.73 electrons, and the two across it 1.65 each on average. These counts move charge from anions to cations, so they compare only between sites with like neighbours, and to about 0.03 electron. In our tests an imbalance of under 0.2 electron followed the gradient poorly.", "Where the asymmetry is near 1, Vzz's sign and axis say little.", "The remaining notes are on the crystal's structure and ground state.", "Another structure of this formula, one built by analogy in space group P2/c, lies 42 meV per atom below the crystal.", "The electrons with a U may settle in several states, and this is the lowest that a search found in this cell."]}, "run_times": {"this_property": ["r²SCAN+U single point with electric field gradients (24 atoms, 144 k-points, spin-polarised): 34 s on 16 vCPUs (AMD EPYC).", "r²SCAN+U single point (24 atoms, 144 k-points, spin-polarised): 37 s on 16 vCPUs (AMD EPYC).", "Together these used 19 vCPU-minutes."]}}